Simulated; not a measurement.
{"formula": "SiP", "space_group": "Cmc2_1", "property": "band gap under pressure", "method": {"name": "r²SCAN+rVV10, from cells of slightly less and more volume with the shape and atoms relaxed, at 0 K", "program": "dft", "known_error": "In our tests of r²SCAN on nine mostly stiff crystals without moments, the gap's dE/d ln V was on average 1.0 eV from the measured one and its dE/dP 7 meV per GPa, though a soft crystal's error per GPa can be many times that."}, "notes": ["Its molecules, chains or layers are only weakly bound to one another, so the modulus, and any slope per GPa, is rough.", "The remaining notes are on the crystal's structure and ground state.", "The gap in r²SCAN+rVV10 is typically 20 to 30% too narrow, by our tests."], "caution": "Some of these results are doubtful; see the notes after them.", "structure": {"cell": {"a": 3.518, "b": 20.508, "c": 13.827}, "sites": [["Si", "4a", 0, 0.0599, 0], ["Si", "4a", 0, 0.1707, 0.0416], ["Si", "4a", 0, 0.2021, 0.6129], ["Si", "4a", 0, 0.205, 0.4438], ["Si", "4a", 0, 0.4326, 0.9288], ["Si", "4a", 0, 0.4356, 0.0981], ["P", "4a", 0, 0.0004, 0.6401], ["P", "4a", 0, 0.1138, 0.3521], ["P", "4a", 0, 0.2311, 0.9018], ["P", "4a", 0, 0.3106, 0.6423], ["P", "4a", 0, 0.3444, 0.1897], ["P", "4a", 0, 0.4589, 0.3993]], "relaxed_in": "r²SCAN+rVV10", "starting_structure": "a measured one from the Crystallography Open Database"}, "values": {"gap_slope_with_pressure_meV_per_GPa": -189, "gap_slope_with_log_volume_eV": 4.54, "least_direct_gap_slope_with_log_volume_eV": null, "hydrostatic_bulk_modulus_GPa": 24.1}, "ground_state": {"method": "r²SCAN+rVV10", "program": "dft", "energy_above_hull_meV_per_atom": 0, "band_gap_eV": 1.41, "magnetic_order": "none"}, "notes_on_the_results": {"notes": ["With 2% less and more volume (steps of 0.02 in ln V), and the shape and atoms relaxed, the pressure changes by +0.54 and −0.42 GPa, which is a bulk modulus of 24.1 GPa. Each 1% of volume changes a by 0.08%, b by 0.06% and c by 0.86%.", "The r²SCAN+rVV10 gap changes by −94 meV when squeezed and by +88 meV when stretched, so dE/d ln V is 4.54 eV and dE/dP is −188.9 meV per GPa.", "The least direct gap changes by −83 meV when squeezed and by +72 meV when stretched. Those make no single slope. The squeezed side alone gives a dE/d ln V of 4.13 eV and the stretched side 3.61, and neither counts as a result."]}, "run_times": {"this_property": ["r²SCAN+rVV10 relaxation in a fixed cell, 6 runs (24 atoms, 135 k-points): from 58 s to 2.1 min (both of those: 5 steps) on 16 vCPUs, summing to 8.1 min.", "r²SCAN+rVV10 single point with band energies, 3 runs (24 atoms, 20 k-points): from 14 s (bands at 33 k-points) to 46 s (bands at 58 k-points) on 16 vCPUs, summing to 80 s.", "Together these used 2.5 vCPU-hours."]}}